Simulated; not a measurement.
{"formula": "YTaNi2Sn2", "space_group": "Pmn2_1", "property": "spin–orbit splittings at the band edges", "method": {"name": "r²SCAN with spin–orbit coupling", "program": "dft", "known_error": "In our tests on 11 semiconductors with no atom heavier than tellurium, r²SCAN's split-off energies were typically 5% under the measured ones (in Carrier and Wei, arXiv:cond-mat/0403409), while its gaps are usually too narrow, and its spin splittings have had only one test against measurement (Sakano et al., arXiv:1205.3005)."}, "notes": ["The bands, and so the gap, were made self-consistent with spin–orbit coupling, with no atom moved.", "Coordinates of k are in the reciprocal axes of the conventional cell.", "The remaining notes are on the crystal's structure and ground state.", "In an intermetallic compound, boride, carbide or silicide of a transition metal, the gap in r²SCAN can be too wide as well as too narrow."], "values": {"r²SCAN_gap_without_the_coupling_eV": 0.47, "r²SCAN_gap_with_the_coupling_eV": 0.43, "valence_top_at": "near k = (0.04, 0, 0)", "conduction_bottom_at": "near k = (0.48, 0, 0)", "valence_spin_splitting_meV": 10, "valence_spin_splitting_coefficient_α_eV_Å": 0.14, "conduction_spin_splitting_meV": 25, "conduction_spin_splitting_coefficient_α_eV_Å": 0.41}, "structure": {"cell": {"a": 4.315, "b": 8.74, "c": 6.166}, "sites": [["Y", "2a", 0, 0.1206, 0], ["Ta", "2a", 0, 0.6229, 0.0101], ["Ni", "2a", 0, 0.3905, 0.2682], ["Ni", "2a", 0, 0.8496, 0.2353], ["Sn", "2a", 0, 0.1373, 0.4966], ["Sn", "2a", 0, 0.6198, 0.5169]], "relaxed_in": "r²SCAN", "starting_structure": "a calculated one from the Open Quantum Materials Database"}, "ground_state": {"method": "r²SCAN", "program": "dft", "energy_above_hull_meV_per_atom": 0, "magnetic_order": "none"}, "notes_on_the_results": {"notes": ["Without the coupling, neither edge is a threefold level that lies clear of the other bands, so no split-off energy is given.", "Spins at the valence edge: the band's two branches lie 9.8 meV apart. The edge lies 0.061 Å⁻¹ from Γ, where time reversal makes them meet, and 1.3 meV higher than the band there. Near Γ they part by 2αk, with a linear coefficient α of 0.14 eV Å along [0 1 0], 0.08 along [1 0 0], and next to nothing at right angles to both. The edge's offset is partly in a direction with less splitting, and parts the levels only as 0.034 Å⁻¹ would at the largest α. The spins turn the opposite way to k as k goes round the point, in Dresselhaus's pattern. Their component along any one axis makes up at most 79% of their squared length, with each direction of k weighted by its splitting squared. Rashba's pattern makes up 9% of the spins' squared length, with the same weights.", "Spins at the conduction edge: the band's two branches lie 25 meV apart. The edge lies 0.030 Å⁻¹ from the zone-boundary point k = (0.5, 0, 0), where time reversal makes them meet, and 6.8 meV lower than the band there. Near that point they part by 2αk, with a linear coefficient α of 0.41 eV Å along [1 0 0] and next to nothing across it. The spins keep mostly to one axis, along [0 1 0]. Their component along it makes up 100% of their squared length, with each direction of k weighted by its splitting squared. Rashba's pattern makes up 50% of the spins' squared length, with the same weights."]}, "run_times": {"this_property": ["r²SCAN+SOC single point with band energies (12 atoms, 105 k-points, with a search for the band edges over many further k-points): 79 s on 16 vCPUs (AMD EPYC)."]}}